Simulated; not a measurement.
{"formula": "MgZr2S4", "space_group": "P2/m", "property": "electric field gradients and quadrupole couplings", "method": {"name": "r²SCAN", "program": "dft", "known_error": "In our tests on 74 crystals, 83 quadrupole couplings of various elements lay typically 10% from the measured ones, and within 25% four times in five, though small ones can be far off."}, "notes": ["The gradients are for atoms at rest. Vzz is the tensor's principal value of largest size. A coupling is the size of eQVzz/h, for the isotope's tabulated quadrupole moment Q (Stone, IAEA, INDC(NDS)-0833, 2021). A site's number counts its element's sites in the structure's order."], "caution": "Some of these results are doubtful; see the notes after them.", "values": {"sites": {"Mg": {"Vzz_1e21_V_per_m2": -0.89, "asymmetry": 0.19, "Vzz_axis": "at 45° to its shortest bond (to S)", "isotope": "25Mg", "quadrupole_coupling_size_MHz": 4.29, "highest_NQR_line_MHz": 1.28}, "Zr1": {"Vzz_1e21_V_per_m2": -6.46, "asymmetry": 0.11, "isotope": "91Zr", "quadrupole_coupling_size_MHz": 27.5, "highest_NQR_line_MHz": 8.22}, "Zr2": {"Vzz_1e21_V_per_m2": -3.94, "asymmetry": 0.95, "isotope": "91Zr", "quadrupole_coupling_size_MHz": 16.8, "highest_NQR_line_MHz": 4.46}, "S1": {"Vzz_1e21_V_per_m2": 2.22, "asymmetry": 0.29, "isotope": "33S", "quadrupole_coupling_size_MHz": 3.73, "highest_NQR_line_MHz": 1.89}, "S2": {"Vzz_1e21_V_per_m2": -2.6, "asymmetry": 0.14, "isotope": "33S", "quadrupole_coupling_size_MHz": 4.37, "highest_NQR_line_MHz": 2.19}}}, "structure": {"cell": {"a": 6.182, "b": 3.611, "c": 6.333, "beta": 90.89}, "sites": [["Mg", "1a", 0, 0, 0], ["Zr", "1c", 0, 0, 0.5], ["Zr", "1h", 0.5, 0.5, 0.5], ["S", "2m", 0.3309, 0, 0.2567], ["S", "2n", 0.1686, 0.5, 0.7557]], "relaxed_in": "r²SCAN", "starting_structure": "a calculated one from the Alexandria database"}, "ground_state": {"method": "r²SCAN", "program": "dft", "energy_above_hull_meV_per_atom": 74, "magnetic_order": "none"}, "notes_on_the_results": {"notes": ["At Zr1, Zr2, S1 and S2, a coarser mesh of k-points may change the gradient by up to a quarter, or by 0.04 × 10²¹ V/m² where it is small.", "Where the asymmetry is near 1, Vzz's sign and axis say little."]}, "run_times": {"this_property": ["r²SCAN single point with electric field gradients, 2 runs (7 atoms): 16 s (1,260 k-points) and 28 s (2,880 k-points) on 16 vCPUs (Intel Xeon)."]}}